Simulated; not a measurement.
{"material": "amorphous Si₀.₈B₀.₂O₁.₉ on GaN", "family": "amorphous insulators on GaN and silicon carbide", "design": {"channel": "GaN", "host": "Si", "guest": "B", "share": 0.2, "nitrogen": 0}, "what": "one cell of amorphous Si₀.₈B₀.₂O₁.₉", "formula": "B8O76Si32", "method": "Quenched from the melt with the learned potential PET-MAD, which also gave the vibrations, and relaxed with its cell in r²SCAN (our DFT code). The gap with vibrations is from one snapshot, so its difference from the gap at rest is noisy. A gap is at Γ. It passes over one filled level for every 20 anions, and up to as many empty ones that are spread over fewer than ten atoms. The optical permittivity is from r²SCAN in VASP.", "check_against_measurements": {"summary": "Barriers for holes were compared with 18 photoemission values from three groups, mostly of simple oxides on GaN. A change of insulator within one group's values was 0.63 eV off, against 1.03 eV for predicting no change, but among the metal oxides alone it was hardly better than predicting no change. Barriers for electrons failed the same check (1.6 eV off, no better than no change), and oxynitrides, the interface's own dipole and the other properties are unchecked.", "properties": {"barrier for holes": {"bar": "missed, with an error in a change of 0.63 eV, where 0.5 was allowed and predicting no change gives 1.03", "least_change_taken_as_resolved": "0.65 eV"}}, "failed": {"barrier for electrons": "an error in a change of 1.63 eV, against a bar of 0.50 and 1.60 for predicting no change"}}, "known_limit": "Against 12 measured cases on GaN and SiC, ten of this method's conduction edges were within about 0.8 eV, as often high as low. MgO's was about 3 eV too low, and that of an oxide of Al and Ti 1.5 eV too high. So a change in the barrier for electrons between insulators was no better than predicting none.", "caveats": ["By our own rule, a cell is partly crystallised if its cations' strongest Bragg peak is over half a perfect crystal's. Glassy ones have 0.15 to 0.4 of it, and some lie between.", "The hybrid's gaps of these glasses can miss those of real films by about 2 eV either way. Silica's is 9.9 eV against a measured 8.9 (Afanas'ev and Stesmans, 2000), and MgO's barriers on GaN are 2.3 eV for holes and 0.1 for electrons, against a measured 1.2 and 2.8 (Supardan and colleagues, 2019)."], "quench_ps": 13.8, "partly_crystallised": false, "density_g_cm3": 2.188, "optical_permittivity_zz": 2.143, "gap_ev": {"r2scan": 6.309, "hse06": 7.433, "dielectric_dependent_pbe0": 10.487, "dielectric_dependent_pbe0_with_vibrations": 9.991}, "cations": {"B": {"anions_around": 2.875, "median_bond_angstrom": 1.366}, "Si": {"anions_around": 4.0, "median_bond_angstrom": 1.623}}, "largest_force_left_ev_angstrom": 0.03, "structure_from_learned_potential": {"lattice_angstrom": [[11.845, 0.0, 0.0], [0.0, 11.845, 0.0], [0.0, 0.0, 11.845]], "sites_fractional": [["O", 0.2098, 0.4023, 0.1211], ["O", 0.3229, 0.1324, 0.5821], ["O", 0.9029, 0.581, 0.5034], ["O", 0.7607, 0.2402, 0.7327], ["Si", 0.2779, 0.7964, 0.7299], ["Si", 0.0871, 0.9239, 0.6918], ["B", 0.4419, 0.4456, 0.4718], ["Si", 0.893, 0.4431, 0.5158], ["O", 0.3713, 0.192, 0.3751], ["O", 0.6426, 0.3411, 0.4612], ["O", 0.9455, 0.0054, 0.9293], ["Si", 0.4813, 0.0047, 0.0423], ["O", 0.7395, 0.0835, 0.5708], ["O", 0.0163, 0.4901, 0.9885], ["B", 0.2702, 0.1193, 0.91], ["Si", 0.0441, 0.8112, 0.1439], ["B", 0.8607, 0.6605, 0.5682], ["O", 0.2115, 0.1562, 0.1955], ["O", 0.1475, 0.6878, 0.4303], ["Si", 0.1473, 0.4076, 0.2421], ["O", 0.1339, 0.1492, 0.4611], ["Si", 0.0584, 0.0333, 0.001], ["O", 0.5894, 0.9343, 0.0824], ["Si", 0.8461, 0.3451, 0.743], ["O", 0.2074, 0.587, 0.0466], ["O", 0.2373, 0.3629, 0.3345], ["Si", 0.3623, 0.312, 0.3122], ["O", 0.6919, 0.3654, 0.2383], ["O", 0.727, 0.5838, 0.2363], ["O", 0.1216, 0.4828, 0.6936], ["O", 0.4259, 0.9892, 0.4585], ["O", 0.088, 0.9255, 0.0817], ["O", 0.485, 0.9349, 0.8036], ["Si", 0.0747, 0.3627, 0.6525], ["O", 0.4466, 0.4083, 0.3602], ["O", 0.6141, 0.508, 0.0602], ["O", 0.3453, 0.1032, 0.8207], ["O", 0.5243, 0.097, 0.9497], ["O", 0.9386, 0.1141, 0.4861], ["Si", 0.8719, 0.9498, 0.8275], ["Si", 0.8745, 0.8518, 0.3402], ["Si", 0.7101, 0.1164, 0.7024], ["O", 0.6227, 0.79, 0.2342], ["Si", 0.5703, 0.6046, 0.9703], ["O", 0.3034, 0.1926, 0.9936], ["O", 0.331, 0.8691, 0.6269], ["O", 0.7428, 0.7718, 0.0506], ["O", 0.8221, 0.4512, 0.0811], ["Si", 0.8811, 0.4885, 0.9641], ["O", 0.0912, 0.8274, 0.5958], ["Si", 0.3283, 0.1756, 0.1265], ["Si", 0.7332, 0.318, 0.3613], ["Si", 0.7098, 0.4752, 0.155], ["O", 0.1178, 0.5377, 0.2719], ["O", 0.3576, 0.4616, 0.0068], ["O", 0.0186, 0.1097, 0.3032], ["O", 0.3646, 0.7805, 0.8348], ["O", 0.1664, 0.0661, 0.9191], ["Si", 0.4145, 0.1225, 0.4829], ["B", 0.2581, 0.4834, 0.0582], ["O", 0.2958, 0.5014, 0.8226], ["Si", 0.0863, 0.6097, 0.9855], ["O", 0.9785, 0.3104, 0.735], ["Si", 0.187, 0.6532, 0.3034], ["O", 0.0258, 0.7152, 0.0475], ["O", 0.3961, 0.9133, 0.982], ["O", 0.1144, 0.6349, 0.8545], ["O", 0.4098, 0.5526, 0.4941], ["Si", 0.3464, 0.8832, 0.4921], ["O", 0.132, 0.0469, 0.6561], ["O", 0.4707, 0.3686, 0.5531], ["O", 0.5633, 0.6387, 0.3704], ["Si", 0.1114, 0.8156, 0.4634], ["Si", 0.8081, 0.0846, 0.4503], ["O", 0.3915, 0.2837, 0.1821], ["O", 0.8234, 0.8273, 0.8586], ["B", 0.0306, 0.1246, 0.4174], ["O", 0.7614, 0.1838, 0.3654], ["O", 0.3255, 0.6359, 0.3029], ["O", 0.5735, 0.122, 0.7314], ["O", 0.8404, 0.3937, 0.4013], ["Si", 0.6756, 0.6885, 0.3072], ["B", 0.417, 0.874, 0.8752], ["Si", 0.4278, 0.6503, 0.3982], ["B", 0.3775, 0.5072, 0.9028], ["Si", 0.1954, 0.5718, 0.7638], ["Si", 0.4827, 0.0718, 0.8209], ["O", 0.4791, 0.5541, 0.883], ["O", 0.1428, 0.7584, 0.2255], ["O", 0.4125, 0.7741, 0.4484], ["O", 0.5293, 0.7137, 0.0454], ["Si", 0.6194, 0.8033, 0.1003], ["O", 0.9908, 0.8494, 0.4118], ["O", 0.0487, 0.3134, 0.2302], ["Si", 0.7754, 0.722, 0.9264], ["O", 0.7852, 0.7484, 0.3679], ["O", 0.1725, 0.2704, 0.6452], ["O", 0.8223, 0.7327, 0.6304], ["O", 0.2212, 0.8955, 0.4338], ["O", 0.8637, 0.6194, 0.9297], ["B", 0.5509, 0.2943, 0.5111], ["O", 0.0167, 0.3874, 0.5301], ["O", 0.7669, 0.0276, 0.789], ["O", 0.6622, 0.6577, 0.8832], ["O", 0.8337, 0.4093, 0.863], ["Si", 0.0767, 0.1806, 0.2015], ["O", 0.1729, 0.8687, 0.7833], ["O", 0.5348, 0.1806, 0.5136], ["Si", 0.1883, 0.1482, 0.5873], ["O", 0.9577, 0.9379, 0.7242], ["O", 0.8086, 0.9675, 0.3773], ["O", 0.0256, 0.14, 0.0819], ["O", 0.8219, 0.4241, 0.632], ["O", 0.9258, 0.8387, 0.2115], ["O", 0.246, 0.6711, 0.6857], ["O", 0.411, 0.0663, 0.141]]}, "structure_after_r2scan": {"lattice_angstrom": [[11.578, -0.204, 0.295], [-0.204, 11.738, -0.161], [0.295, -0.161, 12.307]], "sites_fractional": [["O", 0.2174, 0.387, 0.124], ["O", 0.3167, 0.1227, 0.5741], ["O", 0.9009, 0.5974, 0.517], ["O", 0.7634, 0.2411, 0.7246], ["Si", 0.2889, 0.8008, 0.7131], ["Si", 0.0837, 0.9174, 0.6841], ["B", 0.4352, 0.4549, 0.4546], ["Si", 0.9011, 0.4589, 0.5294], ["O", 0.3802, 0.1936, 0.3775], ["O", 0.6435, 0.3627, 0.4635], ["O", 0.9311, 0.9952, 0.9349], ["Si", 0.4836, 0.9904, 0.0396], ["O", 0.7335, 0.0787, 0.5724], ["O", 0.0112, 0.4916, 0.9639], ["B", 0.2668, 0.1133, 0.9163], ["Si", 0.0436, 0.8049, 0.1412], ["B", 0.8434, 0.6762, 0.5721], ["O", 0.2045, 0.1456, 0.1954], ["O", 0.1455, 0.6957, 0.4136], ["Si", 0.1505, 0.3998, 0.2425], ["O", 0.1372, 0.1376, 0.4503], ["Si", 0.046, 0.0257, 0.0027], ["O", 0.5917, 0.9354, 0.0925], ["Si", 0.8444, 0.3517, 0.742], ["O", 0.1967, 0.5691, 0.0542], ["O", 0.2382, 0.354, 0.3282], ["Si", 0.3673, 0.3057, 0.3077], ["O", 0.7164, 0.374, 0.2534], ["O", 0.7513, 0.5959, 0.2351], ["O", 0.1534, 0.4718, 0.7125], ["O", 0.4461, 0.9973, 0.4537], ["O", 0.0824, 0.9194, 0.0754], ["O", 0.4923, 0.932, 0.7998], ["Si", 0.084, 0.3702, 0.6544], ["O", 0.4505, 0.4106, 0.3487], ["O", 0.6051, 0.5016, 0.1001], ["O", 0.3463, 0.0967, 0.8293], ["O", 0.5276, 0.0851, 0.9509], ["O", 0.9362, 0.1253, 0.4868], ["Si", 0.8604, 0.9428, 0.8311], ["Si", 0.8811, 0.8586, 0.3455], ["Si", 0.7119, 0.1142, 0.7011], ["O", 0.6567, 0.8101, 0.2465], ["Si", 0.5546, 0.5969, 0.0217], ["O", 0.3024, 0.182, 0.0006], ["O", 0.3542, 0.8674, 0.6136], ["O", 0.7479, 0.7744, 0.0551], ["O", 0.8182, 0.4577, 0.0722], ["Si", 0.8725, 0.4933, 0.9541], ["O", 0.0835, 0.8212, 0.5873], ["Si", 0.3258, 0.1624, 0.1264], ["Si", 0.7446, 0.329, 0.3739], ["Si", 0.7199, 0.4791, 0.1677], ["O", 0.1203, 0.5308, 0.2711], ["O", 0.2815, 0.4229, 0.9441], ["O", 0.0104, 0.1037, 0.3054], ["O", 0.363, 0.7782, 0.8186], ["O", 0.1571, 0.0629, 0.921], ["Si", 0.4199, 0.1289, 0.4821], ["B", 0.2326, 0.4584, 0.0414], ["O", 0.349, 0.54, 0.8007], ["Si", 0.0926, 0.6067, 0.9803], ["O", 0.9795, 0.3216, 0.734], ["Si", 0.1872, 0.6544, 0.2911], ["O", 0.0246, 0.7071, 0.0464], ["O", 0.4119, 0.8879, 0.9759], ["O", 0.1468, 0.6379, 0.8611], ["O", 0.3993, 0.5623, 0.4715], ["Si", 0.3617, 0.8888, 0.4844], ["O", 0.1112, 0.0453, 0.6437], ["O", 0.4569, 0.3855, 0.5381], ["O", 0.5665, 0.6397, 0.3493], ["Si", 0.1151, 0.822, 0.4593], ["Si", 0.8042, 0.09, 0.4544], ["O", 0.398, 0.2676, 0.1826], ["O", 0.786, 0.827, 0.8583], ["B", 0.029, 0.1222, 0.414], ["O", 0.7595, 0.1918, 0.3795], ["O", 0.3283, 0.6402, 0.2863], ["O", 0.5742, 0.1243, 0.7372], ["O", 0.8567, 0.3993, 0.419], ["Si", 0.6908, 0.6965, 0.3079], ["B", 0.4241, 0.8637, 0.8665], ["Si", 0.4281, 0.6557, 0.3773], ["B", 0.3613, 0.5016, 0.9017], ["Si", 0.2239, 0.5782, 0.7618], ["Si", 0.4851, 0.0679, 0.8265], ["O", 0.443, 0.5411, 0.9695], ["O", 0.1444, 0.7543, 0.2136], ["O", 0.4209, 0.7826, 0.4244], ["O", 0.5304, 0.7112, 0.0968], ["Si", 0.6296, 0.8099, 0.1207], ["O", 0.001, 0.8688, 0.4083], ["O", 0.0443, 0.3066, 0.2323], ["Si", 0.7588, 0.7188, 0.9329], ["O", 0.7944, 0.75, 0.3816], ["O", 0.167, 0.2676, 0.6261], ["O", 0.7914, 0.7482, 0.6257], ["O", 0.2317, 0.9034, 0.441], ["O", 0.8554, 0.624, 0.9191], ["B", 0.5461, 0.3139, 0.5102], ["O", 0.0304, 0.418, 0.5451], ["O", 0.7728, 0.0307, 0.7823], ["O", 0.6389, 0.643, 0.9204], ["O", 0.8195, 0.4102, 0.8607], ["Si", 0.0678, 0.1717, 0.2028], ["O", 0.1832, 0.8778, 0.7607], ["O", 0.5336, 0.1991, 0.5226], ["Si", 0.1801, 0.1419, 0.5745], ["O", 0.9581, 0.9121, 0.7406], ["O", 0.8094, 0.9725, 0.3805], ["O", 0.014, 0.1295, 0.0892], ["O", 0.8233, 0.4343, 0.6405], ["O", 0.9284, 0.8345, 0.2186], ["O", 0.2478, 0.6745, 0.6719], ["O", 0.3995, 0.0477, 0.1321]]}, "run_times": ["r²SCAN and HSE06 on the channel's crystal in our DFT code (4 atoms): 11 s on 16 vCPUs (Intel Xeon).", "melt, quench and vibrations of the glass with PET-MAD, 6 runs (116 atoms): 1,017 to 2,958 s each on 4 vCPUs (AMD EPYC, Intel Xeon).", "r²SCAN relaxation of the glass in our DFT code, 6 runs (116 atoms): 87 to 425 s each on 16 vCPUs (AMD EPYC, Intel Xeon).", "levels of the glass in our DFT code, once with HSE06 and twice with dielectric-dependent PBE0, 6 runs (116 atoms): 215 to 599 s each on 16 vCPUs (AMD EPYC, Intel Xeon).", "melt and quench of the insulator on the channel with PET-MAD, 10 runs (293 atoms): 1,166 to 1,856 s each on 16 vCPUs (AMD EPYC).", "r²SCAN relaxation of the stack in our DFT code, 10 runs (383 atoms): 202 to 1,067 s each on 16 vCPUs (AMD EPYC, Intel Xeon)."]}